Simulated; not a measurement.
{"formula": "Na2CeNpBr8", "space_group": "P-1", "property": "relaxed structure and formation energy", "method": {"name": "r²SCAN+U (U = 1 eV on Ce)", "program": "dft", "known_error": "On oxides and halides of Ce and uranium in our tests, it missed measured formation enthalpies by 0.04 eV per atom on average."}, "notes": ["The values with spin–orbit coupling rest on a further run, with no atom moved and the spins started along c. All the others leave it out.", "The hull is built from a list of measured and predicted phases of these elements, in the same method. Most of those were relaxed by a learned potential and then loosely by DFT, which in a few left the potential's cell as it was.", "The energies of the metals with a U, and of O₂, F₂ and Cl₂, each have a shift that is fitted to measured formation enthalpies.", "A label such as Br1 counts that element's sites, in the structure's order.", "Our list of phases has no other structure of this formula, so none was compared.", "A partly filled 5f shell has several states in r²SCAN, and a calculation can end in one that is up to 0.1 eV per atom above the lowest, with another gap and another ranking of the magnetic orders.", "The moments on neptunium are the spins alone, without the orbital moment, which opposes the spin and is usually as large or larger. The real moments on neptunium, and their order, may be quite different, or they may vanish.", "Neptunium has no stable isotope, so this crystal is radioactive.", "The formation energy isn't corrected for spin–orbit coupling.", "With spin–orbit coupling a gap in r²SCAN+U is usually too narrow, so it needn't be nearer the real one than the gap without.", "r²SCAN+U can choose the wrong magnetic order, or give one to a crystal that really has none."], "caution": "Some of these results are doubtful; see the notes after them.", "structure": {"cell": {"a": 6.706, "b": 7.025, "c": 8.883, "alpha": 90.48, "beta": 90.49, "gamma": 92.67}, "sites": [["Na", "2i", 0.4989, 0.4981, 0.7491], ["Ce", "1a", 0, 0, 0], ["Np", "1b", 0, 0, 0.5], ["Br", "2i", 0.2282, 0.8396, 0.7483], ["Br", "2i", 0.2326, 0.8449, 0.2525], ["Br", "2i", 0.2636, 0.3312, 0.4959], ["Br", "2i", 0.2654, 0.3321, 0.9988]], "relaxed_in": "r²SCAN+U (U = 1 eV on Ce)", "before_relaxation": {"source": "a calculated one from the Alexandria database", "space_group": "P-1", "cell": {"a": 6.858, "b": 7.14, "c": 8.878, "alpha": 90.45, "beta": 90.5, "gamma": 93.81}, "sites": [["Na", "2i", 0.4978, 0.4985, 0.7488], ["Ce", "1a", 0, 0, 0], ["Np", "1b", 0, 0, 0.5], ["Br", "2i", 0.2175, 0.8401, 0.7481], ["Br", "2i", 0.22, 0.843, 0.2528], ["Br", "2i", 0.2669, 0.3241, 0.4955], ["Br", "2i", 0.2701, 0.3246, 0.9991]]}}, "values": {"formation_energy_eV_per_atom": -1.978, "energy_above_hull_meV_per_atom": 40, "band_gap_eV": 1.42, "gap_is_direct": false, "least_direct_gap_eV": 1.45, "density_g_per_cm3": 4.22, "volume_Å3_per_atom": 34.83, "magnetic_order": "ferromagnetic", "kind_of_order_is_decided_in_this_method": false, "net_moment_μB_per_formula_unit": 5.0, "band_gap_with_spin_orbit_eV": 1.18, "dimensions_of_bonding": 3, "is_polar": false, "nearest_neighbours_Å": {"Np–Br": 2.86, "Ce–Br": 2.87, "Na–Br": 2.94}, "neighbours": {"Na": "6 Br (4 at 2.94 and 2 at 3.07 Å) [NaBr₆ octahedron, angles 82 to 99°]", "Ce": "6 Br (2 at 2.87 and 4 at 2.96 Å) [CeBr₆ octahedron, angles 82 to 98°]", "Np": "6 Br (2 at 2.86 and 4 at 2.94 Å) [NpBr₆ octahedron, angles 83 to 97°]", "Br1 and Br2": "1 Np at 2.94 Å, 1 Ce at 2.96 Å and 1 Na at 3.07 Å", "Br3": "1 Np at 2.86 Å and 2 Na at 2.94 Å", "Br4": "1 Ce at 2.87 Å and 2 Na at 2.94 Å"}, "lowest_mixture_of_other_formulas": [{"formula": "CeBr3", "space_group": "P6_3/m", "share_of_atoms": 0.333, "formation_energy_eV_per_atom": -2.246, "structure_is_from": "the Materials Project"}, {"formula": "NaBr", "space_group": "Fm-3m", "share_of_atoms": 0.333, "formation_energy_eV_per_atom": -1.807, "structure_is_from": "the Materials Project"}, {"formula": "NpBr3", "space_group": "P6_3/m", "share_of_atoms": 0.333, "formation_energy_eV_per_atom": -2.002, "structure_is_from": "the Materials Project"}], "energy_above_that_mixture_meV_per_atom": 40}, "notes_on_the_results": {"notes": ["DFT reaches this structure both by itself and after a learned potential has taken the relaxation's first steps. No distortion of lower symmetry was looked for, except any that an order of spins or orbitals brings, so the crystal may be unstable against one.", "Through its 6 Br, Na shares edges with 2 Na, and corners with 4 Ce and 4 Np. Through its 6 Br, Ce shares edges with 2 Np, and corners with 8 Na. Through its 6 Br, Np shares edges with 2 Ce, and corners with 8 Na.", "The formation energy is relative to bcc Na, Ce's fitted energy, α-Np and solid Br₂.", "The magnetic order is undecided, since the states that were compared may fill their orbitals differently.", "Occupations of the f shells' natural orbitals, out of 1 for each spin, with U = 1 eV on Ce: Ce, majority 1.00, 0.04, 0.03 × 2, 0.01 × 3 and minority 0.03, 0.02 × 2, 0.01 × 3, 0.00.", "The electrons with a U may settle in several states, and this is the lowest that a search found in this cell. An order of f orbitals can distort a crystal far more here than it really does. The moment on Ce is the spin alone, without the orbital moment, which opposes the spin and is usually larger.", "The band gap is indirect, from Γ to the zone-boundary point k = (−0.5, 0.5, 0.5). Both edges of the gap belong to the majority spin. The least direct gap within one spin lies at the zone-boundary point k = (0, 0, 0.5). r²SCAN puts the filled 5f levels of neptunium too high and the empty ones too low, so the real gap may be much wider than r²SCAN's, as it was by 1.5 to 2 eV in our tests of three dioxides. Here k is in the reciprocal axes of the conventional cell."]}, "run_times": {"relaxation_and_ground_state": ["The learned potential PET-OMat, first guess at the structure, which DFT may not use (12 atoms): 18 s on 4 vCPUs (AMD EPYC).", "r²SCAN+U single point, 12 runs (12 atoms, spin-polarised): from 85 s (24 k-points, light settings) to 9.8 min (24 k-points) on 4 vCPUs (Intel Xeon), summing to 53 min.", "r²SCAN+U single point, 11 runs (24 atoms, spin-polarised): from 46 s (12 k-points, light settings) to 41 min (54 k-points) on 16 vCPUs (Intel Xeon), summing to 55 min.", "r²SCAN+U search for the lowest filling of the orbitals, 3 runs (12 atoms, 8 k-points, spin-polarised, light settings): 97 s to 3.0 min each on 4 vCPUs (Intel Xeon), summing to 6.9 min.", "r²SCAN+U relaxation, with its SCF unconverged, 3 runs (spin-polarised): from 76 s (12 atoms, 24 k-points) to 14 min (24 atoms, 54 k-points) on 16 vCPUs (Intel Xeon), summing to 19 min.", "r²SCAN+U relaxation, 2 runs (12 atoms, spin-polarised): 2.3 min (18 k-points, 4 steps) and 12 min (24 k-points, 15 steps) on 16 vCPUs (Intel Xeon).", "r²SCAN+U relaxation, 2 runs (spin-polarised, 2 steps): 5.5 min (12 atoms, 96 k-points) and 19 min (24 atoms, 54 k-points) on 32 vCPUs (Intel Xeon).", "r²SCAN+U single point, with its SCF unconverged (24 atoms, 12 k-points, spin-polarised, light settings): 77 s on 16 vCPUs (Intel Xeon).", "r²SCAN+U single point with band energies, 3 runs (12 atoms, spin-polarised): from 61 s (18 k-points, bands at 18 k-points) to 4.6 min (96 k-points, bands at 60 k-points) on 16 vCPUs (Intel Xeon), summing to 9.3 min.", "r²SCAN+U+SOC single point with band energies, 2 runs (12 atoms, 18 k-points): 6.3 min (bands at 18 k-points) and 16 min (with a search for the band edges over many further k-points) on 16 vCPUs (Intel Xeon).", "Together these used 50 vCPU-hours."]}}